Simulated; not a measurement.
{"property": "binding energies and charge levels of a defect pair", "host": "germanium", "formula": "Ge", "space_group": "Fd-3m", "defect": "As on a site of Ge next to P on a site of Ge", "symbol": "As_Ge–P_Ge", "method": "The defects' values and the gaps are calculated by DFT, and not measured. The main ones are the hybrid HSE06's, with r²SCAN's beside them where those were obtained. The program is the DFT code, a plane-wave PAW code, at 420 eV, with one mean-value k-point in each supercell. In every functional the cell is held at r²SCAN's lattice, and the host's sites and the distances between them are r²SCAN's. At each charge r²SCAN relaxed many starts in the small cell (sites, bonds made or broken, spins and random moves), and the best of those in the main cell. HSE06 then relaxed the best few at the charges that might be stable, with further starts where a carrier might settle on one atom. In the main cell the lowest states' energies add r²SCAN's change from that k-point to a 2×2×2 mesh. Charged cells have Kumagai and Oba's correction (Phys. Rev. B 89, 195205), by our own code, with the static permittivity. Band edges are the perfect crystal's in the same functional, a hybrid's from a coarse mesh plus r²SCAN's change to a fine one, and they aren't shifted to the measured gap. As a check of the size, r²SCAN's lowest structures were relaxed again in the large cell. There is no spin–orbit coupling, dispersion term or vibrational energy. Each run's spin is collinear and fixed. Open shells with no net spin were tried only on dangling bonds in a covalent crystal, or where some moments had turned over by themselves. Holes on separate anions were mostly tried only with parallel spins, so their net spin is undecided.", "known_error": "Against 60 measured levels of pairs, most of them in Si and none a deep one in an oxide, this method's HSE06 missed by 0.09 eV on average and by at most 0.42, so close levels or spins may be in the wrong order, and 14 of the 60 came out metastable or at or beyond a band's edge. Against 18 measured binding energies HSE06 missed by 0.21 eV on average and by at most 0.74, nearly always binding too strongly. Other functionals' values weren't checked against measurements. Levels in wide-gap oxides and nitrides are probably less sure, since they move with the share of exact exchange. The large cell moved about 95% of r²SCAN's levels and bindings by 0.09 eV or less, though it tends to move a layered host's further. Searching 61 defects again, with three times the random moves, found a lower state in HSE06 for 5 of them, by 0.2 to 0.5 eV, and at 7 of 183 stable charges.", "definitions": "The two parts are nearest neighbours of their kinds of site, and an interstitial lies beside its partner or on an atom beside it. A binding energy is the separate parts' energy less the pair's, so it's positive where they attract. At a fixed charge the parts share it in the cheapest way that their counted states allow, which may leave a hole (h⁺) or an electron (e⁻) to the crystal. At a given Fermi level each has its own stable charge, and electrons come and go at that level. A neutral defect is the lowest of its neutral state and its charged ones with their carriers given to the crystal, at the band's edge or self-trapped. Each charge has the lowest sites, shape and spin that were found for it, so a level may join states on unlike sites. Levels are thermodynamic. Stable charges, structures and unlabelled values are HSE06's. A level at or just beyond an edge is of a localised state, and may lie inside the real gap, above all where HSE06's is too narrow. Another functional's values are for the same charges, from its own valence band, and may lie outside its own gap. They're left out where no such state was obtained in it, or its lowest isn't counted. A state isn't counted if a carrier has over 30% of its weight spread on the far half of the atoms, so shallow, hydrogen-like levels are missing, and such a donor or acceptor shows as charged across the gap. Nor is one in which the host breaks down at an extreme charge, by joining its anions with more holes than the parts bring or by further atoms leaving their sites, though most that have a milder charge's shape do count, as do most pairs with v_O at +2. Such states weren't searched in full. A state's energy is its cell's less the perfect cell's, with its electrons exchanged at the valence band's top and no reservoir for its atoms. Its nearest atoms are in Å from its middle. An atom's moment is the spin in its share of the cell, which can be a neighbour's dangling bond's. A small v is a vacancy.", "notes_with_values_in_HSE06_unless_they_name_another_method": [], "band_gap_eV": {"HSE06": 0.75, "r2SCAN": 0.35}, "binding_energies": {"at_fixed_charge": [{"reaction": "As_Ge(+1) + P_Ge(+1) → As_Ge–P_Ge(+2)", "binding_eV": {"HSE06": -0.61, "r2SCAN": -0.58, "r2SCAN_in_the_large_cell": -0.58}}, {"reaction": "As_Ge(+1) + P_Ge(+1) + e⁻ → As_Ge–P_Ge(+1)", "binding_eV": {"HSE06": -0.11}}, {"reaction": "As_Ge(+1) + P_Ge(+1) + 2 e⁻ → As_Ge–P_Ge(0)", "binding_eV": {"HSE06": 0.29}}], "by_fermi_level_in_HSE06": [{"fermi_level": "the valence band's top", "reaction": "As_Ge(+1) + P_Ge(+1) → As_Ge–P_Ge(+2)", "binding_eV": {"HSE06": -0.61}}, {"fermi_level": "mid-gap", "reaction": "As_Ge(+1) + P_Ge(+1) + 2 e⁻ → As_Ge–P_Ge(0)", "binding_eV": {"HSE06": -0.46}}, {"fermi_level": "the conduction band's bottom", "reaction": "As_Ge(+1) + P_Ge(+1) + 2 e⁻ → As_Ge–P_Ge(0)", "binding_eV": {"HSE06": 0.29}}], "between_neutral_defects_in_HSE06": {"binding_eV": {"HSE06": 0.29}, "with_their_carriers_in_the_crystal": ["As_Ge(+1)", "P_Ge(+1)"]}, "further_apart_in_r2SCAN": {"charge": 2, "about": "Some pairings beyond nearest neighbours, on the nearest pair's kinds of site, each relaxed once at its spin, with no search. A negative energy means that it's bound more strongly.", "pairings": [{"sites_apart_Å": 4.01, "energy_above_the_nearest_pair_eV": {"r2SCAN": -0.36}}, {"sites_apart_Å": 4.71, "energy_above_the_nearest_pair_eV": {"r2SCAN": -0.41}}, {"sites_apart_Å": 5.68, "energy_above_the_nearest_pair_eV": {"r2SCAN": -0.43}}]}}, "stable_charges_in_HSE06": [2, 1, 0], "charge_transition_levels": [{"transition": "(+2/+1)", "above_valence_band_eV": {"HSE06": 0.24, "r2SCAN": 0.01, "r2SCAN_in_the_large_cell": 0.03}, "below_conduction_band_in_HSE06_eV": 0.5}, {"transition": "(+1/0)", "above_valence_band_eV": {"HSE06": 0.35, "r2SCAN": 0.23, "r2SCAN_in_the_large_cell": 0.23}, "below_conduction_band_in_HSE06_eV": 0.4}], "parts_alone": {"As_Ge": {"stable_charges_in_HSE06": [1], "charge_transition_levels": []}, "P_Ge": {"stable_charges_in_HSE06": [1], "charge_transition_levels": []}}, "states": [{"method": "HSE06, with r²SCAN's change to the finer mesh in its energy", "charge": 2, "stable_for_fermi_levels_eV": [0.0, 0.24], "net_spin_μB": 0, "structure": "One P lies on a 4-fold site of Ge, with 1 As at 2.42 Å and 3 Ge at 2.44 Å. One As lies on a 4-fold site of Ge, with 1 P at 2.42 Å and 3 Ge at 2.53 Å. Those two atoms are 2.42 Å apart.", "energy_eV": {"HSE06": 2978.973}, "of_which_Kumagai_Oba_correction_eV": 0.266, "nearest_atoms": ["P -0.70 -0.70 0.70", "As 0.70 0.70 -0.70", "Ge -2.10 -2.10 -0.72", "Ge -2.10 0.72 2.10", "Ge 0.72 -2.10 2.10", "Ge 2.17 2.17 0.74", "Ge 2.17 -0.74 -2.17", "Ge -0.74 2.17 -2.17"]}, {"method": "HSE06, with r²SCAN's change to the finer mesh in its energy", "charge": 1, "stable_for_fermi_levels_eV": [0.24, 0.35], "net_spin_μB": 1, "structure": "One As lies on a 4-fold site of Ge, with 3 Ge at 2.48 to 2.49 Å and 1 P at 2.69 Å. One P lies on a 4-fold site of Ge, with 3 Ge at 2.38 to 2.39 Å and 1 As at 2.69 Å. Those two atoms are 2.69 Å apart. Its largest moments, in μB, are 0.29 on P and 0.23 on As.", "energy_eV": {"HSE06": 2979.217}, "of_which_Kumagai_Oba_correction_eV": 0.064, "nearest_atoms": ["As 0.79 -0.77 0.77", "P -0.79 0.77 -0.77", "Ge -2.11 -0.69 -2.11", "Ge -2.11 2.11 0.69", "Ge 0.69 2.10 -2.10", "Ge 2.22 -2.22 -0.64", "Ge 2.22 0.64 2.22", "Ge -0.64 -2.21 2.21"]}, {"method": "HSE06, with r²SCAN's change to the finer mesh in its energy", "charge": 0, "stable_for_fermi_levels_eV": [0.35, 0.75], "net_spin_μB": 0, "structure": "One As lies on a 4-fold site of Ge, with 3 Ge at 2.47 Å. One P lies between the sites, with 3 Ge at 2.34 Å. A 4-fold site of Ge is empty, 2.30 Å from the As and 1.14 Å from the P. Those two atoms are 3.44 Å apart.", "energy_eV": {"HSE06": 2979.565}, "of_which_Kumagai_Oba_correction_eV": 0, "nearest_atoms": ["As 1.11 -1.10 1.10", "P -0.89 0.88 -0.88", "Ge -1.68 1.68 1.17", "Ge -1.67 -1.17 -1.67", "Ge 1.17 1.67 -1.67", "Ge 2.62 0.13 2.62", "Ge 2.62 -2.62 -0.13", "Ge -0.14 -2.61 2.61", "Ge -3.10 0.21 -3.10", "Ge -3.10 3.10 -0.21", "Ge -0.21 3.10 -3.10"], "next_state_found": {"method": "HSE06, with r²SCAN's change to the finer mesh in its energy", "higher_by_eV": {"HSE06": 0.08}, "net_spin_μB": 0, "structure": "One P lies 0.36 Å from a 4-fold site of Ge, with 3 Ge at 2.32 to 2.35 Å and 1 As at 2.89 Å. One As lies on a 4-fold site of Ge, with 3 Ge at 2.45 to 2.47 Å and 1 P at 2.89 Å. Those two atoms are 2.89 Å apart."}}], "search": {"charges_tried": [-2, -1, 0, 1, 2, 3, 4], "r2SCAN_relaxations_in_the_small_cell": 334, "r2SCAN_relaxations_in_the_main_cell": 28, "HSE06_relaxations": 7}, "host_crystal": {"lattice": "relaxed in r²SCAN", "primitive_cell_Å": ["0.0000 2.8377 -2.8377", "-2.8373 -2.8377 0.0000", "0.0000 2.8377 2.8377"], "atoms_Å": ["Ge -2.1280 0.7094 -2.1283", "Ge -0.7093 2.1283 2.1283"], "static_permittivity_in_r2SCAN_xx_yy_zz": [17.6, 17.6, 17.6], "supercells": {"small": {"atoms": 64, "nearest_image_Å": 11.3}, "main": {"atoms": 216, "nearest_image_Å": 17.0, "matrix": [[3, 6, 3], [3, 0, 3], [3, 0, -3]], "k_point": [0.23, -0.23, -0.25]}, "large": {"atoms": 440, "nearest_image_Å": 23.7}}}, "run_times": ["search of many r²SCAN relaxations, four at a time, in the small cell, 11 runs (64 atoms): 1,136 to 3,687 s each on 16 vCPUs (AMD EPYC).", "r²SCAN relaxation, in the main cell: 79 s on 32 vCPUs (AMD EPYC).", "r²SCAN relaxation, in the main cell, 31 runs: 6 to 22 s each on one H100.", "HSE06 band edges, in the primitive cell (2 atoms): 10 s on 32 vCPUs (AMD EPYC).", "r²SCAN band edges, in the primitive cell, 2 runs (2 atoms): 6 to 20 s each on 32 vCPUs (AMD EPYC).", "HSE06 relaxation, in the main cell, 8 runs: 16 to 43 s each on one H100.", "r²SCAN single point, in the main cell on 2×2×2 k-points: 239 s on 32 vCPUs (AMD EPYC).", "r²SCAN single point, in the main cell on 2×2×2 k-points, 20 runs: 10 to 21 s each on one H100.", "r²SCAN single point, in the main cell, 5 runs: 5 to 8 s each on one H100.", "r²SCAN relaxation, in the large cell, 4 runs: 14 to 37 s each on one H100."]}